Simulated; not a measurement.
{"formula": "CaCoGe2O6", "space_group": "C2/c", "property": "refractive index and optical absorption", "method": {"name": "r²SCAN+U by independent particles, moved to HSE06's gap, without excitons, local fields, phonons or spin–orbit coupling", "program": "dft", "known_error": "We have no test on magnets, and in our tests on 54 other crystals with direct gaps over 1.2 eV, it missed the refractive index measured below the gap by 3% on average."}, "notes": ["In a magnet one shift for all transitions is crude, and those within an ion's own shell, which colour many such crystals, are missing.", "The onsets share the error of HSE06's gap. In our tests on 44 magnetic insulators of 3d metals, HSE06 missed the measured gap, mostly an edge of absorption, by 0.7 eV on average, and was usually too wide.", "The remaining notes are on the crystal's structure and ground state.", "In our tests on oxides, the gap in r²SCAN with a U missed measured ones by 0.5 eV on average, and was about as often too wide as too narrow.", "r²SCAN+U can choose the wrong magnetic order, or give one to a crystal that really has none."], "values": {"refractive_index_at_long_wavelengths": 1.84, "electronic_permittivity": 3.4, "refractive_index_at_589_nm": 1.88, "refractive_index_at_589_nm_by_polarisation": {"at 15° from c": 1.85, "along b": 1.87, "at 30° from a": 1.9}, "birefringence_at_long_wavelengths": 0.05, "birefringence_at_589_nm": 0.053, "abbe_number": 38, "onset_of_direct_absorption_at_1_per_μm_eV": 4.39, "onset_above_band_gap_eV": 1.0, "onset_of_direct_absorption_at_10_per_μm_eV": 5.3, "direct_absorption_at_589_nm_per_μm": 0, "efficiency_of_an_ideal_solar_cell_0.5_μm_thick_by_direct_absorption_percent": 0.1}, "structure": {"cell": {"a": 10.163, "b": 8.946, "c": 5.452, "beta": 105.04}, "sites": [["Ca", "4e", 0, 0.1964, 0.25], ["Co", "4e", 0, 0.5907, 0.25], ["Ge", "8f", 0.2154, 0.0984, 0.7717], ["O", "8f", 0.1089, 0.4072, 0.1362], ["O", "8f", 0.1367, 0.2631, 0.6553], ["O", "8f", 0.1413, 0.0293, 0.0144]], "relaxed_in": "r²SCAN+U (U = 2.3 eV on Co)", "starting_structure": "a calculated one from the Materials Project"}, "ground_state": {"method": "r²SCAN+U", "program": "dft", "energy_above_hull_meV_per_atom": 0, "magnetic_order": "antiferromagnetic"}, "notes_on_the_results": {"notes": ["Every transition is moved up by 0.77 eV, which makes the least direct gap 3.39 eV, as in HSE06. That is also its band gap.", "The transition across r²SCAN+U's least direct gap is weak: its Kane energy 2|p|²/m is 0.01 eV, as a mean over polarisations. The first transition at that point whose mean Kane energy is 1 eV or more lies 1.46 eV higher.", "Direct absorption that is under 1 per μm, but can still matter in a thick piece, begins at the least direct gap of 3.39 eV.", "Some polarisation reaches 1 per μm at 4.26 eV, and at 4.51 eV all of them do, a spread of 0.24 eV. The first polarisation lies at 32° from c and the last at 46° from a, 89° apart.", "Up to 10 eV, the mean ε₂, smoothed, has a peak of 3.2 at 9.4 eV."]}, "run_times": {"this_property": ["HSE06 single point with band energies (40 atoms, 16 k-points, bands at 4 k-points, spin-polarised): 69 s on 32 vCPUs (AMD EPYC).", "r²SCAN+U single point with independent-particle optics, 2 runs (40 atoms, 90 k-points, spin-polarised): 2.2 min (1 k-point for the optics, 100 empty bands) and 58 min (148 empty bands) on 16 vCPUs (AMD EPYC).", "Together these used 17 vCPU-hours."]}}